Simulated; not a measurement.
{"formula": "Nb2Mn3Pt", "space_group": "P6_3/mmc", "property": "orbital make-up of the electronic states", "method": {"name": "r²SCAN, with Löwdin's projections of the states", "program": "our DFT code", "known_error": "In our tests on 61 crystals, our DFT code and VASP agreed within 0.05 eV on a centre and 1 point on a share nine times in ten, but another choice of orbitals often changes a share by 10 to 60% of itself, and typically moves a centre by 0.1 eV, or by 0.3 for an early metal's d and 0.7 for a metal's p."}, "notes": ["Our DFT code projects the states on free atoms' orbitals, made orthogonal by Löwdin's method, and our own script averages over energy, so counts and shares are approximate.", "A shell's centre is the mean energy of the middle 80% of its filled states, over all its element's atoms, and its marks are the means around their 10% and 90% points. Its count includes its share of the bonds, so a formally empty shell has one too.", "Energies are from the Fermi level, and states are counted down to −12 eV, or −17 for Nb 4d. A shell may have gaps between its marks, so its centre is a mean and needn't be a level. Weight in a distant band can pull a mark far out, and the centre too.", "Densities of states are of both spins, and are converged to about 5%, except beside narrow peaks and in dips. Those at the Fermi level are averaged over about 0.1 eV, so beside a steep edge they take in its tail.", "The rest of the states lies in shells that aren't named, such as most elements' outer s, or in no orbital, as between the atoms. Most metals' empty p shells aren't projected on, so their neighbours' counts and shares take in part of that weight.", "These states are calculated without spin–orbit coupling, which would split Pt 5d.", "The remaining notes are on the crystal's structure and ground state.", "A non-collinear magnetic order, of which none was calculated, may be lower.", "r²SCAN can give a metal moments that are too large, or that the real one lacks, and can choose the wrong order.", "r²SCAN's large moments on Mn made several metals' volumes over 5% too large in our tests."], "caution": "The crystal's structure or ground state is in some doubt; see the notes after the results.", "structure": {"cell": {"a": 5.049, "c": 8.276}, "sites": [["Nb", "4f", "1/3", "2/3", 0.0637], ["Mn", "6h", 0.8274, 0.6548, 0.25], ["Pt", "2a", 0, 0, 0]], "relaxed_in": "r²SCAN", "starting_structure": "a calculated one from the Alexandria database"}, "values": {"filled_shells": {"Nb 4d": {"electrons_per_atom": 4.4, "centre_eV": -1.98, "lower_mark_eV": -4.9, "upper_mark_eV": -0.4}, "Mn 3d": {"electrons_per_atom": 5.6, "centre_eV": -2.97, "lower_mark_eV": -4.9, "upper_mark_eV": -1.0}, "Pt 5d": {"electrons_per_atom": 8.8, "centre_eV": -4.5, "lower_mark_eV": -5.6, "upper_mark_eV": -2.1}}, "states_at_the_fermi_level_per_eV_per_atom": 0.69, "mean_states_per_eV_per_atom_in_ranges_from_the_fermi_level": {"−1.5 to 0 eV": 0.93, "−0.3 to 0 eV": 0.77, "0 to 0.3 eV": 0.63, "0 to 1.5 eV": 1.0}, "shares_at_the_fermi_level_percent": {"Nb 4d": 47, "Mn 3d": 31, "Pt 5d": 7, "the rest": 14}, "states_at_the_fermi_level_per_eV_per_atom_of_its_element": {"Nb 4d": 0.98, "Mn 3d": 0.43, "Pt 5d": 0.3}}, "ground_state": {"method": "r²SCAN", "program": "our DFT code", "energy_above_hull_meV_per_atom": 37, "magnetic_order": "antiferromagnetic"}, "notes_on_the_results": {"notes": ["Within 1.5 eV of the Fermi level the density of states, per eV and atom and averaged over about 0.1 eV, is highest (1.31) at +1.35 eV. Within 1.5 eV of the Fermi level it is lowest (0.63) at +0.25 eV.", "The remaining notes are on the crystal's structure and ground state.", "In its magnetic order, a distortion strains the crystal by up to 1.2% and shifts atoms by up to 0.09 Å, which is averaged out in the structure that is given."]}, "run_times": {"this_property": ["Our DFT code, r²SCAN single point with density of states (24 atoms, 140 k-points, 832-point k-mesh for the density of states, spin-polarised): 5.8 min on 16 vCPUs (AMD EPYC)."]}}